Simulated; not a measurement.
{"formula": "TlInAl2Br8", "space_group": "R-3", "property": "refractive index and optical absorption", "method": {"name": "r²SCAN+rVV10 by independent particles, moved to HSE06's gap, without excitons, local fields, phonons or spin–orbit coupling", "program": "dft", "known_error": "In our tests on 54 crystals with direct gaps over 1.2 eV, it missed the refractive index measured below the gap by 3% on average, while Abbe numbers were about a quarter too high, and absorption near the edge was often only half the measured."}, "notes": ["If p, d or f levels of Tl form a band edge, spin–orbit coupling mixes them, which can brighten a weak or forbidden transition, though not one that parity forbids, and can shrink the spread between polarisations.", "The onsets share the error of HSE06's gap. In our tests on ten halides of Tl or Pb, HSE06 without spin–orbit coupling missed the measured gap by 0.3 eV on average, either way.", "In our tests on five halides of Tl or Pb, HSE06's gap with the coupling was 0.4 to 1.0 eV narrower than the measured one.", "Coordinates of k are in the reciprocal axes of the conventional cell.", "The remaining notes are on the crystal's structure and ground state.", "Without spin–orbit coupling, the gap in r²SCAN+rVV10 of a halide of Tl or Pb is typically about 10% too narrow.", "With spin–orbit coupling a gap in r²SCAN+rVV10 is usually too narrow, so it needn't be nearer the real one than the gap without."], "caution": "Some of these results are doubtful; see the notes after them.", "structure": {"cell": {"a": 6.988, "c": 28.116}, "sites": [["Tl", "3a", 0, 0, 0], ["In", "3b", 0, 0, 0.5], ["Al", "6c", 0, 0, 0.2594], ["Br", "6c", 0, 0, 0.3409], ["Br", "18f", -0.0066, 0.3953, 0.4351]], "relaxed_in": "r²SCAN+rVV10", "starting_structure": "a calculated one from the Alexandria database"}, "values": {"refractive_index_at_long_wavelengths": 1.92, "electronic_permittivity": 3.67, "refractive_index_at_589_nm": 1.97, "refractive_index_at_589_nm_by_polarisation": {"across c": 1.97, "along c": 1.98}, "birefringence_at_long_wavelengths": 0.01, "birefringence_at_589_nm": 0.011, "abbe_number": 22, "onset_of_direct_absorption_at_1_per_μm_eV": 4.45, "onset_above_band_gap_eV": 0.1, "onset_of_direct_absorption_at_10_per_μm_eV": 4.63, "direct_absorption_at_589_nm_per_μm": 0, "efficiency_of_an_ideal_solar_cell_0.5_μm_thick_by_direct_absorption_percent": 0.0}, "ground_state": {"method": "r²SCAN+rVV10", "program": "dft", "energy_above_hull_meV_per_atom": 15, "magnetic_order": "none"}, "notes_on_the_results": {"notes": ["Every transition is moved up by 0.55 eV, which makes the least direct gap 4.45 eV, as in HSE06. The band gap in HSE06 is 4.35 eV, and without phonons nothing is absorbed between the two.", "The transition across r²SCAN+rVV10's least direct gap, at a point near k = (0.01, 0.23, 0.24), is weak: its Kane energy 2|p|²/m is 0.56 eV, as a mean over polarisations (0.84 across c and 0.00 along c). The first transition at that point whose mean Kane energy is 1 eV or more lies 0.36 eV higher.", "Some polarisation reaches 1 per μm at 4.45 eV, and at 4.55 eV all of them do, a spread of 0.09 eV. By axis, it is first reached at 4.45 eV across c and 4.55 eV along c.", "Up to 11 eV, the mean ε₂, smoothed by 0.1 eV, has peaks of 4.5 at 6.0 eV and 5.0 at 9.3 eV.", "Spin–orbit coupling, which is left out, narrows the least direct gap by 0.45 eV, and may move the onsets by as much."]}, "run_times": {"this_property": ["HSE06 single point with band energies (12 atoms, 16 k-points, bands at 5 k-points): 17 s on 16 vCPUs (Intel Xeon).", "r²SCAN+rVV10 single point with independent-particle optics (12 atoms, 49 k-points, 113 bands, k·p interpolation between the k-points): 35 s on 4 vCPUs (AMD EPYC).", "r²SCAN+rVV10 single point with independent-particle optics (12 atoms, 49 k-points, 1 k-point for the optics, 33 empty bands): 25 s on 4 vCPUs (AMD EPYC).", "Together these used 8.5 vCPU-minutes."]}}